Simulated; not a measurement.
{"formula": "PuS", "space_group": "R-3m", "property": "magnetic ground state among collinear orders", "method": {"name": "r²SCAN", "program": "dft", "known_error": "On compounds of Ce, Yb and the actinides in our tests, it told rightly whether a magnet has a net moment or is an antiferromagnet in 29 of 41, and gave moments to 30 of 43 that have no magnetic order."}, "notes": ["The moments are spins alone, and a site's is that within a sphere whose radius is about 0.4 of its atom's shortest bond.", "The values with spin–orbit coupling rest on a further run, with no atom moved and the spins started along c. All the others leave it out.", "A partly filled 5f shell has several states in r²SCAN, and a calculation can end in one that is up to 0.1 eV per atom above the lowest, with another gap and another ranking of the magnetic orders. In our tests, r²SCAN's volumes for metals with moments on plutonium ran from 6% too small to 10% too large. An order of the 5f electrons can distort a crystal far more here than it really does: in our tests it strained a cubic one by 3.5%.", "The moments on plutonium are the spins alone, without the orbital moment, which opposes the spin and is usually as large or larger. The real moments on plutonium, and their order, may be quite different, and in many such metals they vanish. With five 5f electrons plutonium's real moment is about 1 μB at most, and with six it is zero, so a larger spin here doesn't mean a larger real moment.", "The fillings of the 5f orbitals in these states weren't compared, so some of the difference between them may not be a coupling of the spins.", "DFT can miss strong correlation in the 5f bands of plutonium, so the real states at the Fermi level may be quite different.", "r²SCAN can give a metal moments that are too large, or that the real one lacks, and can choose the wrong order."], "caution": "Some of these results are doubtful; see the notes after them.", "values": {"magnetic_order": "antiferromagnetic", "kind_of_order_is_decided_in_this_method": true, "net_moment_μB_per_formula_unit": 0.0, "site_moments_μB": {"Pu": [4.88, -4.88]}, "with_spin_orbit": {"sizes_of_spin_moments_μB": {"Pu": 4.64}}, "without_it_on_the_same_k_points": {"sizes_of_spin_moments_μB": {"Pu": 4.88}}, "list_of_orders": [{"order": "the ground state's order (spins opposed in half of the Pu–Pu pairs at 4.00 Å and all at 5.66 Å)", "energy_meV_per_magnetic_atom": -108}, {"order": "spins opposed in 2/3 of the Pu–Pu pairs at 4.00 Å and none at 5.66 Å", "energy_meV_per_magnetic_atom": -45}, {"order": "spins opposed in 2/3 of the Pu–Pu pairs at 4.00 Å and 1/3 at 5.66 Å", "energy_meV_per_magnetic_atom": -22}, {"order": "parallel spins", "energy_meV_per_magnetic_atom": 0}]}, "structure": {"cell": {"a": 3.88, "c": 10.205}, "sites": [["Pu", "3a", 0, 0, 0], ["S", "3b", 0, 0, 0.5]], "relaxed_in": "r²SCAN", "starting_structure": "a measured one from the Crystallography Open Database"}, "measured": ["Measurements find no magnetic order (quoted by Suzuki and Oppeneer, arXiv:0909.2163, 2009)."], "ground_state": {"method": "r²SCAN", "program": "dft", "energy_above_hull_meV_per_atom": 0}, "notes_on_the_results": {"notes": ["By their coarse meshes of k-points, the list's energies can be several meV off.", "The crystal's relaxation began in space group Fm-3m with 2 atoms in the primitive cell, and didn't keep that symmetry.", "Spins are parallel out to 3.88 Å, and opposed in all of the Pu–Pu pairs at 4.07 Å and in all at 5.63 Å. The spins form alternating (001) layers, 3.4 Å apart. In the usual cubic axes of the undistorted crystal, they are (111) layers. The pairs that S bridges at over 140° are Pu–S–Pu at 5.63 Å (180°), all opposed.", "This is the lowest state found from four collinear starts. The list's distances and energies, per Pu, are from rougher runs with fewer k-points, on the structure relaxed from parallel spins. With the two compared states relaxed and with the full k-points, this state lies 137 meV per Pu below parallel spins.", "Spin–orbit coupling takes the ground state's density of states at the Fermi level from 0.45 to 0.00 per eV per atom."]}}